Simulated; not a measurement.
{"formula": "K4CuAuSb2", "space_group": "C2/m", "property": "relaxed structure and formation energy", "method": {"name": "r²SCAN+rVV10", "program": "dft"}, "notes": ["A learned potential took the relaxation's first steps, and DFT finished it. No distortion of lower symmetry was looked for, except any that an order of spins or orbitals brings, so the crystal may be unstable against one.", "The values with spin–orbit coupling rest on a further run, with no atom moved. All the others leave it out.", "The hull is built from a list of measured and predicted phases of these elements, in the same method. Most of those were relaxed by a learned potential and then loosely by DFT, which in a few left the potential's cell as it was.", "In our tests the cohesive energies of 22 transition metals missed by 0.4 eV per atom on average, and a compound carries its elements' errors in proportion.", "The formation energy is relative to bcc K, fcc Cu, fcc Au and rhombohedral Sb.", "Our list of phases has no other structure of this formula, so none was compared.", "The gap in r²SCAN+rVV10 is typically 20 to 30% too narrow, by our tests."], "structure": {"cell": {"a": 7.911, "b": 10.411, "c": 6.234, "beta": 91.29}, "sites": [["K", "8j", 0.1585, 0.3302, 0.2548], ["Cu", "2a", 0, 0, 0], ["Au", "2c", 0, 0, 0.5], ["Sb", "4i", 0.2595, 0, 0.2363]], "relaxed_in": "r²SCAN+rVV10", "before_relaxation": {"source": "a calculated one from the Open Quantum Materials Database", "space_group": "C2/m", "cell": {"a": 7.959, "b": 10.604, "c": 6.409, "beta": 91.11}, "sites": [["K", "8j", 0.1625, 0.3299, 0.2522], ["Cu", "2a", 0, 0, 0], ["Au", "2c", 0, 0, 0.5], ["Sb", "4i", 0.259, 0, 0.2365]]}}, "values": {"formation_energy_eV_per_atom": -0.49, "energy_above_hull_meV_per_atom": 18, "cohesive_energy_eV_per_atom": 2.64, "band_gap_eV": 1.25, "gap_is_direct": false, "least_direct_gap_eV": 1.39, "density_g_per_cm3": 4.27, "volume_Å3_per_atom": 32.08, "magnetic_order": "none", "formation_energy_with_spin_orbit_eV_per_atom": -0.487, "band_gap_with_spin_orbit_eV": 1.18, "least_direct_gap_with_spin_orbit_eV": 1.33, "dimensions_of_bonding": 3, "is_polar": false, "nearest_neighbours_Å": {"Cu–Sb": 2.5, "Au–Sb": 2.66, "K–Sb": 3.53}, "neighbours": {"K": "4 Sb at 3.53 to 3.68 Å, 7 K at 3.54 to 4.29 Å, 2 Au at 3.55 and 3.98 Å and 2 Cu at 3.62 and 3.98 Å", "Cu": "2 Sb at 2.50 Å (180° apart), 2 Au at 3.12 Å and 8 K (4 at 3.62 and 4 at 3.98 Å)", "Au": "2 Sb at 2.66 Å (180° apart), 2 Cu at 3.12 Å and 8 K (4 at 3.55 and 4 at 3.98 Å)", "Sb": "1 Cu at 2.50 Å, 1 Au at 2.66 Å (Cu–Sb–Au 74°) and 8 K at 3.53 to 3.68 Å"}, "lowest_mixture_of_other_formulas": [{"formula": "K5AuSb2", "space_group": "R-3m", "share_of_atoms": 0.5, "formation_energy_eV_per_atom": -0.585, "structure_is_by_analogy": true}, {"formula": "K2AuSb", "space_group": "Cmcm", "share_of_atoms": 0.25, "formation_energy_eV_per_atom": -0.582, "structure_is_from": "the Materials Project"}, {"formula": "KSb", "space_group": "P2_1/c", "share_of_atoms": 0.125, "formation_energy_eV_per_atom": -0.567, "structure_is_from": "the Materials Project"}, {"formula": "Cu", "share_of_atoms": 0.125}], "energy_above_that_mixture_meV_per_atom": 18}, "notes_on_the_results": {"notes": ["No moments survive from a start with parallel spins.", "The band gap is indirect, from the zone-boundary point k = (0, 1, 0) to Γ. The least direct gap lies at Γ. Here k is in the reciprocal axes of the conventional cell."], "on_the_method": {"known_error": "On compounds with a large volume per atom in our tests, it missed measured formation enthalpies by 0.06 eV per atom and volumes by 1.7% on average. Its competing phases and elements may have used any of our builds. Put on one zero, their energies agreed within 0.13 meV per atom in nine of ten, but about one magnetic run in fifty ended in another state."}}, "run_times": {"relaxation_and_ground_state": ["The learned potential PET-MAD, first guess at the structure, which DFT may not use (8 atoms): 12 s on 4 vCPUs (AMD EPYC).", "r²SCAN+rVV10 single point, 3 runs (8 atoms): from 6 s (24 k-points) to 11 s (144 k-points) on 4 vCPUs (AMD EPYC), summing to 28 s.", "r²SCAN+rVV10 relaxation (8 atoms, 36 k-points, 6 steps): 13 s on 4 vCPUs (AMD EPYC).", "r²SCAN+rVV10 single point with band energies (8 atoms, 36 k-points, bands at 100 k-points): 5 s on 16 vCPUs (AMD EPYC).", "r²SCAN+rVV10 single point with band energies (8 atoms, 36 k-points, bands at 10 k-points): 14 s on 4 vCPUs (Intel Xeon).", "r²SCAN+rVV10+SOC single point with band energies (8 atoms, 24 k-points, bands at 11 k-points): 14 s on 16 vCPUs (Intel Xeon).", "Together these used 9.5 vCPU-minutes."]}}